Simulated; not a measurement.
{"formula": "Ca3Ni2O7", "space_group": "Cmc2_1", "property": "relaxed structure and formation energy", "method": {"name": "r²SCAN", "program": "dft", "known_error": "On oxides and halides in our tests, it missed measured formation enthalpies by 0.07 eV per atom and volumes by 1% on average. Its competing phases and elements may have used any of our builds. Put on one zero, their energies agreed within 0.13 meV per atom in nine of ten, but about one magnetic run in fifty ended in another state."}, "notes": ["A learned potential took the relaxation's first steps, and DFT finished it. No distortion of lower symmetry was looked for, except any that an order of spins or orbitals brings, so the crystal may be unstable against one.", "The hull is built from a list of measured and predicted phases of these elements, in the same method. Most of those were relaxed by a learned potential and then loosely by DFT, which in a few left the potential's cell as it was.", "In our tests the cohesive energies of 22 transition metals missed by 0.4 eV per atom on average, and a compound carries its elements' errors in proportion.", "A label such as Ca1 counts that element's sites, in the structure's order.", "The formation energy is relative to fcc Ca, ferromagnetic fcc Ni and O₂ molecules."], "caution": "Some of these results are doubtful; see the notes after them.", "values": {"formation_energy_eV_per_atom": -2.082, "energy_above_hull_meV_per_atom": 61, "cohesive_energy_eV_per_atom": 5.03, "band_gap_eV": 0.1, "gap_is_direct": false, "least_direct_gap_eV": 0.12, "density_g_per_cm3": 4.48, "volume_Å3_per_atom": 10.81, "magnetic_order": "none", "dimensions_of_bonding": 3, "is_polar": true, "nearest_neighbours_Å": {"Ni–O": 1.87, "Ca–O": 2.24}, "neighbours": {"Ca1": "10 O (8 at 2.28 to 2.56 and 2 at 2.90 to 2.93 Å) [2 more O at 3.15 Å]", "Ca2": "8 O (6 at 2.24 to 2.48 and 2 at 2.81 to 2.83 Å) [1 more O at 3.02 Å]", "Ni": "6 O at 1.87 to 1.91 Å [NiO₆ octahedron, angles 86 to 94°]", "O1": "2 Ni at 1.91 Å (157° apart) and 4 Ca (2 at 2.28 to 2.36 and 2 at 2.90 to 2.93 Å)", "O2 and O3": "2 Ni at 1.87 to 1.89 Å (154 to 156° apart) and 3 Ca at 2.24 to 2.56 Å", "O4": "1 Ni at 1.88 Å and 5 Ca (3 at 2.31 to 2.42 and 2 at 2.81 to 2.83 Å)"}, "shortest_distances_of_other_pairs_Å": {"Ca–Ni": 2.95, "Ca–Ca": 3.57, "Ni–Ni": 3.66}, "lowest_mixture_of_other_formulas": [{"formula": "CaNiO3", "space_group": "P6_322", "share_of_atoms": 0.694, "formation_energy_eV_per_atom": -1.924, "structure_is_from": "our own calculations"}, {"formula": "Ca4NiO6", "space_group": "R-3c", "share_of_atoms": 0.306, "formation_energy_eV_per_atom": -2.64, "structure_is_by_analogy": true}], "energy_above_that_mixture_meV_per_atom": 61}, "structure": {"cell": {"a": 19.236, "b": 5.181, "c": 5.205}, "sites": [["Ca", "4a", 0, 0.2427, 0], ["Ca", "8b", 0.1862, 0.2468, 0.0824], ["Ni", "8b", 0.0972, 0.2489, 0.5451], ["O", "4a", 0, 0.3209, 0.5523], ["O", "8b", 0.0836, 0.0437, 0.251], ["O", "8b", 0.1107, 0.4594, 0.8339], ["O", "8b", 0.1946, 0.2091, 0.5451]], "relaxed_in": "r²SCAN", "before_relaxation": {"source": "a calculated one from the Materials Project", "space_group": "Cmc2_1", "cell": {"a": 19.255, "b": 5.343, "c": 5.371}, "sites": [["Ca", "4a", 0, 0.2375, 0], ["Ca", "8b", 0.1847, 0.2426, 0.0892], ["Ni", "8b", 0.0977, 0.2493, 0.5474], ["O", "4a", 0, 0.3276, 0.5579], ["O", "8b", 0.0831, 0.0424, 0.2571], ["O", "8b", 0.1125, 0.4619, 0.8319], ["O", "8b", 0.1966, 0.2025, 0.5455]]}}, "notes_on_the_results": {"notes": ["With a gap as narrow as this crystal's, r²SCAN can put the wrong valley lowest, as it does in Ge.", "In r²SCAN+U the crystal comes out ferrimagnetic instead.", "Through its 10 O, Ca1 shares faces with 2 Ca and 4 Ni, edges with 4 Ca and 4 Ni, and corners with 8 Ca. Through its 8 O, Ca2 shares faces with 2 Ca and 2 Ni, edges with 7 Ca and 2 Ni, and corners with 6 Ca and 1 Ni. Through its 6 O, Ni shares faces with 4 Ca, edges with 4 Ca, and corners with 1 Ca and 5 Ni (Ni–O–Ni 154 to 157°).", "Another structure of this formula, one built by analogy with a form of Ca₃Mn₂O₇, in space group Cmcm, lies 9 meV per atom above the crystal.", "The relaxed crystal is itself among the listed phases, one from Alexandria.", "No lower state came from starting with parallel spins. The first, coarse run had moments, which died in the relaxation.", "The band gap is indirect, from Γ to the zone-boundary point k = (1, 0, 0). The least direct gap lies at Γ. Here k is in the reciprocal axes of the conventional cell.", "In r²SCAN, a gap as narrow as this crystal's is often half the real one, or less."]}, "run_times": {"relaxation_and_ground_state": ["The learned potential PET-OMat, first guess at the structure, which DFT may not use (24 atoms): 11 s on 4 vCPUs (AMD EPYC).", "r²SCAN single point, 3 runs (24 atoms): from 19 s (72 k-points, light settings) to 54 s (72 k-points, spin-polarised, light settings) on 4 vCPUs, summing to 1.8 min.", "r²SCAN single point, 3 runs (24 atoms): from 10 s (160 k-points) to 19 s (72 k-points, spin-polarised, light settings) on 16 vCPUs, summing to 48 s.", "r²SCAN relaxation, 2 runs (24 atoms, 189 k-points, spin-polarised, 6 steps): 55 to 70 s each on 16 vCPUs (AMD EPYC).", "r²SCAN single point with band energies, 2 runs (24 atoms, 120 k-points): 12 s (bands at 18 k-points) and 21 s (bands at 119 k-points) on 16 vCPUs (AMD EPYC).", "r²SCAN single point with band energies (24 atoms, 120 k-points, bands at 7 k-points): 39 s on 4 vCPUs (Intel Xeon 6975P-C).", "Together these used 65 vCPU-minutes."]}}